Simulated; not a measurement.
{"formula": "La2Pd4InP3", "space_group": "P-4m2", "property": "Bader charges", "method": {"name": "r²SCAN, with Bader's analysis of the density", "program": "our DFT code", "known_error": "In our tests on over 100 crystals, our DFT code's and VASP's mean charges of an element differed by 0.01 e in the median, and by about 0.3 e at most, in perchlorates, where our DFT code's match a calculation with all the electrons."}, "notes": ["Sites are numbered by element in the order of the structure's list, and are given only where an element's atoms differ by 0.05 e or more.", "A Bader charge is not an oxidation state: in a salt it's usually smaller, and in an alloy it also counts how the atoms share the space.", "Our own script averages the atoms' charges, and gives any maximum of the density on a bond between two like atoms of a non-metal or metalloid to those atoms.", "Electrons between the atoms, as in an electride, count as an atom's unless the density has a maximum there."], "structure": {"cell": {"a": 4.19, "c": 10.819}, "sites": [["La", "2g", 0, 0.5, 0.2302], ["Pd", "1a", 0, 0, 0], ["Pd", "1b", 0.5, 0.5, 0], ["Pd", "2g", 0, 0.5, 0.6525], ["In", "1c", 0.5, 0.5, 0.5], ["P", "1d", 0, 0, 0.5], ["P", "2g", 0, 0.5, 0.8714]], "relaxed_in": "r²SCAN", "starting_structure": "a calculated one from the Alexandria database"}, "values": {"mean_charges_e": {"La": 1.63, "Pd": -0.46, "In": 0.51, "P": -0.64}, "charges_of_unlike_sites_e": {"Pd1": -0.27, "Pd2": -0.26, "Pd3": -0.65, "P1": -0.69, "P2": -0.62}, "mean_basin_volumes_Å3": {"La": 20.9, "Pd": 18.5, "In": 18.4, "P": 18.6}}, "ground_state": {"method": "r²SCAN", "program": "our DFT code", "energy_above_hull_meV_per_atom": 118, "magnetic_order": "none"}, "run_times": {"this_property": ["Our DFT code, r²SCAN single point with Bader charges (10 atoms, 432 k-points): 39 s on 4 vCPUs (Intel Xeon)."]}}